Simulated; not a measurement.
{"formula": "LaCo4Ga8", "space_group": "I4/mmm", "property": "Bader charges", "method": {"name": "r²SCAN, with Bader's analysis of the density", "program": "our DFT code", "known_error": "In our tests on over 100 crystals, our DFT code's and VASP's mean charges of an element differed by 0.01 e in the median, and by about 0.3 e at most, in perchlorates, where our DFT code's match a calculation with all the electrons."}, "notes": ["A Bader charge is not an oxidation state: in a salt it's usually smaller, and in an alloy it also counts how the atoms share the space.", "Our own script averages the atoms' charges, and gives any maximum of the density on a bond between two like atoms of a non-metal or metalloid to those atoms.", "Electrons between the atoms, as in an electride, count as an atom's unless the density has a maximum there.", "The remaining notes are on the crystal's structure and ground state.", "r²SCAN puts the magnetic metals Cr, Fe and Co too low in energy beside many of their compounds, so one that has been made can seem unstable, most of all where that element is among its competing phases.", "r²SCAN can give a metal moments that are too large, or that the real one lacks, and can choose the wrong order."], "caution": "The crystal's structure or ground state is in some doubt; see the notes after the results.", "values": {"mean_charges_e": {"La": 1.37, "Co": -0.23, "Ga": -0.05}, "mean_basin_volumes_Å3": {"La": 20.2, "Co": 13.2, "Ga": 15.2}}, "structure": {"cell": {"a": 8.767, "c": 5.057}, "sites": [["La", "2a", 0, 0, 0], ["Co", "8f", 0.25, 0.25, 0.25], ["Ga", "8i", 0.3465, 0, 0], ["Ga", "8j", 0.2694, 0.5, 0]], "relaxed_in": "r²SCAN", "starting_structure": "a calculated one from the Alexandria database"}, "ground_state": {"method": "r²SCAN", "program": "our DFT code", "energy_above_hull_meV_per_atom": 76, "magnetic_order": "ferromagnetic", "kind_of_order_is_decided_in_this_method": false}, "notes_on_the_results": {"notes": ["The remaining notes are on the crystal's structure and ground state.", "The magnetic order is undecided, since the lowest states are too close to rank with confidence."]}, "run_times": {"this_property": ["Our DFT code, r²SCAN single point with Bader charges (13 atoms, 500 k-points, spin-polarised): 66 s on 16 vCPUs (Intel Xeon)."]}}